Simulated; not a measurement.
{"formula": "AgV4S8", "space_group": "C2/m", "property": "band gap", "method": {"name": "HSE06, without phonons or spin–orbit coupling", "program": "dft", "known_error": "In our tests on 44 magnetic insulators of 3d metals, HSE06 missed the measured gap, mostly an edge of absorption, by 0.7 eV on average, and was usually too wide."}, "notes": ["Whether the gap is direct is judged in the zone of the magnetic cell, which is twice as large as the crystal's primitive cell and folds its bands.", "HSE06 can open a false gap in a magnetic chalcogenide, pnictide or intermetallic compound of V, Cr, Fe, Co or Ni that is really a metal, or make a real gap far too wide: in one of our tests three times the measured one.", "The remaining notes are on the crystal's structure and ground state.", "Without a U, r²SCAN can turn an insulating sulfide or selenide with moments into a metal, as r²SCAN did GaV₄S₈ in our tests, though most such metals had no gap in HSE06 either.", "r²SCAN can give a metal moments that are too large, or that the real one lacks, and can choose the wrong order."], "caution": "The crystal's structure or ground state is in some doubt; see the notes after the results.", "values": {"band_gap_eV": 0.05, "gap_type": "direct", "least_direct_gap_eV": 0.05}, "structure": {"cell": {"a": 11.616, "b": 6.757, "c": 8.26, "beta": 130.46}, "sites": [["Ag", "2a", 0, 0, 0], ["V", "4h", 0, 0.2785, 0.5], ["V", "4i", 0.2637, 0, 0.4885], ["S", "4i", 0.0044, 0, 0.6932], ["S", "4i", 0.4707, 0, 0.2606], ["S", "8j", 0.2327, 0.2563, 0.2804]], "relaxed_in": "r²SCAN", "starting_structure": "a calculated one from the Alexandria database"}, "ground_state": {"method": "r²SCAN", "program": "dft", "energy_above_hull_meV_per_atom": 12, "band_gap_eV": 0.0, "magnetic_order": "antiferromagnetic", "kind_of_order_is_decided_in_this_method": false}, "notes_on_the_results": {"notes": ["The remaining notes are on the crystal's structure and ground state.", "The magnetic order is undecided, since the lowest states are too close to rank with confidence."]}, "run_times": {"this_property": ["HSE06 single point with band energies, 4 runs (26 atoms, 36 k-points, spin-polarised): from 2.5 min (bands at 5 k-points) to 3.0 min (bands at 6 k-points) on 32 vCPUs (Intel Xeon), summing to 11 min.", "PBEsol+U single point, 5 runs (26 atoms, 9 k-points, spin-polarised): 17 s to 3.7 min each on 4 vCPUs, summing to 8.1 min.", "PBEsol+U search for the lowest filling of the orbitals (26 atoms, 9 k-points, spin-polarised, light settings): 2.3 min on 4 vCPUs (Intel Xeon).", "PBEsol+U single point (26 atoms, 9 k-points, spin-polarised): 41 s on 4 vCPUs (Intel Xeon 6975P-C).", "Together these used 6.5 vCPU-hours."]}}